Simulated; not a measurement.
{"formula": "Pu3SnH", "space_group": "Pm-3m", "property": "Bader charges", "method": {"name": "r²SCAN, with Bader's analysis of the density", "program": "our DFT code", "known_error": "In our tests on over 100 crystals, our DFT code's and VASP's mean charges of an element differed by 0.01 e in the median, and by about 0.3 e at most, in perchlorates, where our DFT code's match a calculation with all the electrons."}, "notes": ["A Bader charge is not an oxidation state: in a salt it's usually smaller, and in an alloy it also counts how the atoms share the space.", "Our own script averages the atoms' charges, and gives any maximum of the density on a bond between two like atoms of a non-metal or metalloid to those atoms.", "Electrons between the atoms, as in an electride, count as an atom's unless the density has a maximum there.", "The values leave out spin–orbit coupling.", "The remaining notes are on the crystal's structure and ground state.", "A partly filled 5f shell has several states in r²SCAN, and a calculation can end in one that is up to 0.1 eV per atom above the lowest, with another gap and another ranking of the magnetic orders. In our tests, r²SCAN's volumes for metals with moments on plutonium ran from 6% too small to 10% too large.", "The ground state's moments on plutonium are the spins alone, without the orbital moments that spin–orbit coupling brings. The real moments on plutonium, and their order, may be quite different, and in many such metals they vanish.", "DFT can miss strong correlation in the 5f bands of plutonium, so the real states at the Fermi level may be quite different.", "r²SCAN can give a metal moments that are too large, or that the real one lacks, and can choose the wrong order."], "caution": "The crystal's structure or ground state is in some doubt; see the notes after the results.", "values": {"mean_charges_e": {"Pu": 0.73, "Sn": -1.52, "H": -0.68}, "mean_basin_volumes_Å3": {"Pu": 24.4, "Sn": 34.2, "H": 6.0}}, "structure": {"cell": {"a": 4.839}, "sites": [["Pu", "3c", 0, 0.5, 0.5], ["Sn", "1a", 0, 0, 0], ["H", "1b", 0.5, 0.5, 0.5]], "relaxed_in": "r²SCAN", "starting_structure": "a calculated one from the Alexandria database"}, "ground_state": {"method": "r²SCAN", "program": "our DFT code", "energy_above_hull_meV_per_atom": 0, "magnetic_order": "ferromagnetic"}, "notes_on_the_results": {"notes": ["The remaining notes are on the crystal's structure and ground state.", "Spin–orbit coupling takes the ground state's density of states at the Fermi level from 2.41 to 1.05 per eV per atom. So large a change may come from a sharp peak, and is then unreliable."]}, "run_times": {"this_property": ["Our DFT code, r²SCAN single point with Bader charges (5 atoms, 864 k-points, spin-polarised): 66 s on 4 vCPUs (Intel Xeon)."]}}